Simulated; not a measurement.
{"material": "Er₃Si₅ on GaP(110)", "family": "semiconductors under one contact", "design": {"semiconductor": "GaP", "face": "(110)", "contact": "Er3Si5"}, "name": "Er₃Si₅ on GaP(110)", "semiconductor": "GaP", "semiconductor_face": "(110)", "contact": "Er3Si5", "contact_structure": "AlB₂ type with ordered vacancies", "contact_space_group": "P-62m", "spin": "none, so any magnetic order is left out", "terminating_element": null, "segregated_element": null, "method": "Periodic cells of alternating semiconductor and contact, each with two interfaces and its own orientation of the contact, which takes the strain. The learned potential PET-MAD chose each cell's endings and arrangement. Our DFT code then relaxed all but the semiconductor's middle in r²SCAN (PAW, 480 eV). A barrier joins r²SCAN's Fermi level to the bulk's HSE06 band edges through the electrostatic potential in that middle, with spin–orbit coupling in the valence edge. It and the interface energy are means of the cell's two interfaces. The interface energy is against the bulk semiconductor and the strained contact, whose strain energy is the learned potential's, at the chemical potentials given, which are in the middle of any range that is left free, and against the pure element for any added atoms. That with no reservoir has each cell at the potentials that favour it least, of those that the two crystals allow. A relaxation has settled once its forces are under 0.12 eV/Å and the next step promises under 0.03 eV, or once they are under 0.35 eV/Å and two steps have gained under 0.03 eV.", "check_against_measurements": {"summary": "The calculated electron barriers were compared with 84 published values, for cleanly laid metals and a few silicides on 16 semiconductors, and their difference between two semiconductors under one contact was 0.42 eV off (root mean square), or 0.38 eV without two partly finished cases. Diamond, SiC, GaN and ZnO were then set aside, as their barriers had been 0.6 to 1.2 eV off in separate checks of changing the contact, and on the other eleven it was 0.30 eV off, against 0.58 eV for predicting none, with barriers that were 0.16 eV too low on average, and nearly 0.4 eV on ZnS, ZnTe and CdTe. The difference between two contacts on one III–V crystal was worse than predicting none, and so was that between two nitrides or other such compounds on Si or Ge. On Ge, counting a later comparison, six of the seven contacts that were calculated under 0.35 eV measure 0.49 to 0.60. The ordered alloys, InAs, GaSb, AlSb, AlP, BP, BAs, BeTe, CdSe, the polar faces of CdS, compound contacts on any of these but Si and Ge, hole barriers, interface energies and the effect of changing the face are unchecked.", "properties": {"electron barrier": {"bar": "missed, with an error in a change of 0.42 eV, against a bar of 0.40 and 1.50 for predicting no change, once two partly finished cases are counted", "least_change_taken_as_resolved": "0.45 eV"}}, "failed": {"a barrier's change between two contacts on one III–V crystal": "an error in a change of 0.22 eV, against a bar of 0.40 and 0.17 for predicting no change", "a barrier's change between two nitrides or other such compounds on Si or Ge": "an error in a change of 0.36 eV, against a bar of 0.40 and 0.26 for predicting no change"}}, "known_limit": "Where our DFT code holds a lanthanide's 4f shell in the core, it uses pslibrary's PAW files with an added f projector. That projector was set by agreement with VASP, so a repeat in VASP isn't wholly independent.", "notes": ["the 4f electrons of Er are held in the core, as for a trivalent atom", "every interface is clean and at 0 K; the search lets the outer 3 to 4 Å of each crystal mix, which for a reactive metal can take up most or all of the contact, as that may be only 11 Å thick", "the search is short and can miss the lowest arrangement, and the barriers have no image lowering or band bending", "the k-mesh is shifted to leave out the zone's centre, so states at a band's very edge aren't sampled; a negative barrier means that the Fermi level lies in the band, and its size is rough", "VASP supplied the band edges' small steps from the k-mesh to the true extrema, and the spin–orbit shift", "the learned potential was given Y in place of Er"], "caution": "Some of these results are doubtful; see the notes after them.", "electron_barrier_eV": 1.12, "hole_barrier_eV": 1.12, "hse06_band_gap_eV": 2.23, "interface_energy_J_per_m2": -0.17, "interface_energy_with_no_reservoir_J_per_m2": 0.52, "values_are": "means over the cells", "cells_without_a_result": 0, "barrier_standard_error_eV": 0.16, "barrier_standard_error_is": "from the difference between a cell's two interfaces", "chemical_potentials_against_the_elements_eV": {"Ga": -0.53, "P": -0.53, "Er": -0.93, "Si": -0.56}, "cells": [{"contact_face": "(11-20)", "contact_strains_percent": [-3.5, -6.4], "area_angstrom2": 84.0, "formula": "Er30Ga50P53Si40", "electron_barrier_eV": 1.12, "hole_barrier_eV": 1.12, "interface_energy_J_per_m2": -0.17, "rough_electron_barriers_at_the_semiconductors_upper_and_lower_faces_from_the_field_in_its_middle_eV": [0.95, 1.28], "k_mesh": [4, 4, 1], "largest_force_eV_per_angstrom": 0.114, "relaxation_settled": true, "thickest_mixed_layer_angstrom": 0.0, "contact_atoms": 70, "contact_atoms_over_3.6_angstrom_from_the_semiconductors": 52, "structure_from_the_learned_potential": {"lattice_angstrom": [[7.707, 0.0, 0.0], [0.0, 10.9, 0.0], [-1.959, -2.7, 40.937]], "species": ["Si", "Si", "Si", "Si", "Si", "Si", "Si", "Si", "Si", "Si", "Er", "Er", "Er", "Er", "Er", "Er", "P", "P", "P", "P", "Ga", "P", "P", "Ga", "Ga", "Ga", "P", "P", "Ga", "Ga", "P", "P", "Ga", "Ga", "Ga", "Ga", "Ga", "Ga", "P", "P", "P", "P", "Ga", "P", "Ga", "P", "Ga", "P", "Ga", "P", "Ga", "P", "Ga", "P", "Ga", "P", "Ga", "P", "Ga", "P", "Ga", "P", "Ga", "P", "Ga", "P", "Ga", "P", "Ga", "P", "Ga", "P", "Ga", "P", "Ga", "P", "Ga", "P", "Ga", "P", "Ga", "P", "Ga", "P", "Ga", "P", "Ga", "P", "Ga", "P", "Ga", "P", "Ga", "P", "Ga", "P", "Ga", "P", "P", "P", "P", "Ga", "P", "Ga", "Ga", "Ga", "Ga", "Ga", "Ga", "P", "P", "Ga", "P", "Ga", "P", "Ga", "P", "P", "P", "Er", "Er", "Er", "Er", "Er", "Er", "Si", "Si", "Si", "Si", "Si", "Si", "Si", "Si", "Si", "Si", "Er", "Er", "Er", "Er", "Er", "Er", "Si", "Si", "Si", "Si", "Si", "Si", "Si", "Si", "Si", "Si", "Er", "Er", "Er", "Er", "Er", "Er", "Si", "Si", "Si", "Si", "Si", "Si", "Si", "Si", "Si", "Si", "Er", "Er", "Er", "Er", "Er", "Er"], "cartesian_positions_angstrom": [[5.79, 3.471, -16.691], [1.936, 3.498, -16.59], [1.937, 10.47, -16.457], [5.792, 10.329, -16.369], [5.794, 7.417, -16.04], [5.79, 1.549, -15.44], [1.936, 1.565, -15.398], [1.941, 8.393, -15.355], [1.936, 5.369, -15.164], [5.789, 5.249, -15.149], [3.848, 3.337, -14.197], [0.023, 3.337, -14.197], [0.032, 10.525, -14.208], [3.838, 10.528, -14.208], [3.869, 6.891, -13.654], [7.717, 6.89, -13.654], [5.79, 1.381, -13.203], [1.936, 1.374, -13.176], [0.025, 9.336, -11.678], [3.859, 9.336, -11.679], [5.796, 7.954, -11.592], [3.864, 4.462, -11.632], [0.014, 4.461, -11.632], [1.942, 7.916, -11.56], [5.791, 3.065, -11.418], [1.938, 3.064, -11.406], [5.792, 1.37, -9.741], [1.936, 1.369, -9.733], [7.716, 10.836, -9.805], [3.864, 10.838, -9.807], [5.79, 6.842, -9.526], [1.938, 6.827, -9.491], [7.715, 5.522, -9.497], [3.868, 5.52, -9.496], [5.787, 2.664, -7.718], [1.934, 2.668, -7.715], [5.788, 8.236, -7.666], [1.934, 8.237, -7.653], [7.714, 9.598, -7.748], [3.86, 9.598, -7.751], [7.713, 4.027, -7.697], [3.862, 4.027, -7.694], [0.003, 0.003, -5.784], [5.785, 6.818, -5.778], [0.002, 5.444, -5.782], [5.784, 1.351, -5.772], [3.858, 0.003, -5.785], [1.93, 6.814, -5.772], [3.859, 5.444, -5.782], [1.931, 1.351, -5.771], [1.927, 2.725, -3.854], [0.0, 9.538, -3.854], [1.927, 8.175, -3.854], [0.0, 4.088, -3.854], [5.781, 2.725, -3.854], [3.854, 9.538, -3.854], [5.781, 8.175, -3.854], [3.854, 4.088, -3.854], [3.854, 5.45, -1.927], [1.927, 1.362, -1.927], [3.854, 0.0, -1.927], [1.927, 6.812, -1.927], [0.0, 5.45, -1.927], [5.781, 1.362, -1.927], [0.0, 0.0, -1.927], [5.781, 6.812, -1.927], [5.781, 8.175, 0.0], [3.854, 4.088, 0.0], [5.781, 2.725, 0.0], [3.854, 9.538, 0.0], [1.927, 8.175, 0.0], [0.0, 4.088, 0.0], [1.927, 2.725, 0.0], [0.0, 9.538, 0.0], [0.0, 0.0, 1.927], [5.781, 6.812, 1.927], [0.0, 5.45, 1.927], [5.781, 1.362, 1.927], [3.854, 0.0, 1.927], [1.927, 6.812, 1.927], [3.854, 5.45, 1.927], [1.927, 1.362, 1.927], [1.927, 2.725, 3.854], [0.0, 9.538, 3.854], [1.927, 8.175, 3.854], [0.0, 4.088, 3.854], [5.781, 2.725, 3.854], [3.854, 9.538, 3.854], [5.781, 8.175, 3.854], [3.854, 4.088, 3.854], [3.841, 5.409, 5.794], [1.923, 1.341, 5.781], [3.894, 0.031, 5.73], [1.945, 6.808, 5.837], [-0.001, 5.457, 5.792], [5.777, 1.414, 5.773], [-0.045, 0.035, 5.713], [5.75, 6.766, 5.807], [7.618, 9.42, 7.483], [3.95, 9.584, 7.636], [7.708, 4.108, 7.746], [1.958, 8.349, 7.634], [3.821, 4.032, 7.764], [5.801, 2.729, 7.722], [1.875, 2.696, 7.704], [5.753, 8.01, 7.813], [7.67, 10.683, 9.379], [3.82, 10.94, 9.579], [3.849, 5.409, 9.637], [1.734, 1.316, 9.605], [5.903, 1.299, 9.616], [7.582, 5.057, 9.915], [5.783, 6.663, 9.992], [1.926, 8.316, 10.062], [1.901, 6.039, 10.735], [7.606, 2.633, 11.025], [0.088, 9.546, 11.476], [3.731, 9.544, 11.506], [3.84, 2.668, 11.817], [5.705, 0.635, 12.457], [1.934, 0.684, 12.481], [5.773, 7.994, 12.641], [5.754, 4.368, 12.798], [1.93, 4.363, 12.902], [1.904, 8.031, 12.974], [7.652, 2.408, 13.706], [3.881, 6.19, 13.866], [7.647, 6.19, 13.875], [3.855, 2.381, 14.027], [7.677, 0.322, 14.815], [3.839, 0.187, 14.794], [3.877, 8.148, 15.101], [7.645, 8.148, 15.098], [7.665, 4.268, 15.172], [3.854, 4.319, 15.232], [5.774, 6.17, 16.183], [1.894, 6.17, 16.145], [5.77, 9.707, 16.433], [1.897, 9.684, 16.404], [5.782, 2.482, 16.261], [1.882, 2.492, 16.234], [7.695, 0.679, 17.284], [3.823, 0.684, 17.247], [7.69, 4.667, 17.645], [3.83, 4.65, 17.617], [7.689, 7.659, 17.597], [3.832, 7.662, 17.581], [7.69, 9.722, 18.666], [3.829, 9.729, 18.64], [7.689, 2.552, 18.62], [3.829, 2.536, 18.609], [5.751, 0.694, 19.654], [1.915, 0.693, 19.658], [5.742, 4.238, 19.844], [1.923, 4.238, 19.847], [5.745, 7.993, 19.829], [1.923, 7.992, 19.834], [7.684, 6.121, 20.652], [3.832, 6.119, 20.776], [7.686, 10.074, 21.094], [3.834, 10.048, 21.088], [7.686, 2.2, 21.093], [3.833, 2.182, 21.175], [7.686, 4.283, 22.076], [3.831, 4.279, 22.173], [7.685, 7.966, 22.074], [3.832, 7.973, 22.154], [5.803, 6.094, 23.199], [1.862, 6.094, 23.2], [5.768, 9.777, 23.29], [1.897, 9.778, 23.29], [5.778, 2.65, 23.435], [1.887, 2.648, 23.436]]}, "structure_relaxed_in_r2scan": {"lattice_angstrom": [[7.707, 0.0, 0.0], [0.0, 10.9, 0.0], [-1.941, -2.599, 40.588]], "species": ["Si", "Si", "Si", "Si", "Si", "Si", "Si", "Si", "Si", "Si", "Er", "Er", "Er", "Er", "Er", "Er", "P", "P", "P", "P", "Ga", "P", "P", "Ga", "Ga", "Ga", "P", "P", "Ga", "Ga", "P", "P", "Ga", "Ga", "Ga", "Ga", "Ga", "Ga", "P", "P", "P", "P", "Ga", "P", "Ga", "P", "Ga", "P", "Ga", "P", "Ga", "P", "Ga", "P", "Ga", "P", "Ga", "P", "Ga", "P", "Ga", "P", "Ga", "P", "Ga", "P", "Ga", "P", "Ga", "P", "Ga", "P", "Ga", "P", "Ga", "P", "Ga", "P", "Ga", "P", "Ga", "P", "Ga", "P", "Ga", "P", "Ga", "P", "Ga", "P", "Ga", "P", "Ga", "P", "Ga", "P", "Ga", "P", "P", "P", "P", "Ga", "P", "Ga", "Ga", "Ga", "Ga", "Ga", "Ga", "P", "P", "Ga", "P", "Ga", "P", "Ga", "P", "P", "P", "Er", "Er", "Er", "Er", "Er", "Er", "Si", "Si", "Si", "Si", "Si", "Si", "Si", "Si", "Si", "Si", "Er", "Er", "Er", "Er", "Er", "Er", "Si", "Si", "Si", "Si", "Si", "Si", "Si", "Si", "Si", "Si", "Er", "Er", "Er", "Er", "Er", "Er", "Si", "Si", "Si", "Si", "Si", "Si", "Si", "Si", "Si", "Si", "Er", "Er", "Er", "Er", "Er", "Er"], "cartesian_positions_angstrom": [[5.788, 3.446, -16.7], [1.935, 3.488, -16.624], [1.935, 10.423, -16.347], [5.788, 10.305, -16.256], [5.789, 7.356, -16.033], [5.789, 1.553, -15.391], [1.936, 1.581, -15.378], [1.936, 8.452, -15.178], [1.934, 5.328, -15.14], [5.788, 5.2, -15.114], [3.845, 3.314, -14.201], [0.024, 3.313, -14.202], [0.037, 10.559, -14.168], [3.832, 10.559, -14.167], [3.876, 6.847, -13.669], [7.7, 6.847, -13.67], [5.788, 1.406, -13.162], [1.935, 1.402, -13.16], [0.005, 9.324, -11.695], [3.862, 9.324, -11.694], [5.788, 7.921, -11.638], [3.86, 4.476, -11.651], [0.006, 4.476, -11.651], [1.933, 7.909, -11.625], [5.787, 3.087, -11.41], [1.933, 3.097, -11.396], [5.785, 1.383, -9.737], [1.932, 1.386, -9.735], [7.712, 10.85, -9.827], [3.859, 10.85, -9.827], [5.786, 6.835, -9.534], [1.932, 6.834, -9.518], [7.713, 5.522, -9.506], [3.858, 5.523, -9.506], [5.784, 2.667, -7.722], [1.93, 2.67, -7.721], [5.784, 8.238, -7.686], [1.93, 8.238, -7.676], [7.712, 9.601, -7.764], [3.856, 9.601, -7.764], [7.71, 4.033, -7.695], [3.858, 4.033, -7.695], [0.002, 0.0, -5.796], [5.782, 6.825, -5.78], [0.001, 5.449, -5.788], [5.783, 1.351, -5.771], [3.856, 0.001, -5.796], [1.929, 6.824, -5.776], [3.856, 5.45, -5.788], [1.929, 1.352, -5.771], [1.927, 2.725, -3.854], [0.0, 9.538, -3.854], [1.927, 8.175, -3.854], [0.0, 4.088, -3.854], [5.781, 2.725, -3.854], [3.854, 9.538, -3.854], [5.781, 8.175, -3.854], [3.854, 4.088, -3.854], [3.854, 5.45, -1.927], [1.927, 1.362, -1.927], [3.854, 0.0, -1.927], [1.927, 6.812, -1.927], [0.0, 5.45, -1.927], [5.781, 1.362, -1.927], [0.0, 0.0, -1.927], [5.781, 6.812, -1.927], [5.781, 8.175, 0.0], [3.854, 4.088, 0.0], [5.781, 2.725, 0.0], [3.854, 9.538, 0.0], [1.927, 8.175, 0.0], [0.0, 4.088, 0.0], [1.927, 2.725, 0.0], [0.0, 9.538, 0.0], [0.0, 0.0, 1.927], [5.781, 6.812, 1.927], [0.0, 5.45, 1.927], [5.781, 1.362, 1.927], [3.854, 0.0, 1.927], [1.927, 6.812, 1.927], [3.854, 5.45, 1.927], [1.927, 1.362, 1.927], [1.927, 2.725, 3.854], [0.0, 9.538, 3.854], [1.927, 8.175, 3.854], [0.0, 4.088, 3.854], [5.781, 2.725, 3.854], [3.854, 9.538, 3.854], [5.781, 8.175, 3.854], [3.854, 4.088, 3.854], [3.842, 5.414, 5.809], [1.922, 1.339, 5.792], [3.889, 0.008, 5.761], [1.939, 6.808, 5.838], [0.001, 5.45, 5.808], [5.768, 1.411, 5.778], [-0.053, 0.025, 5.737], [5.757, 6.771, 5.823], [7.612, 9.43, 7.537], [3.936, 9.548, 7.671], [7.71, 4.1, 7.756], [1.944, 8.319, 7.667], [3.825, 4.039, 7.775], [5.8, 2.724, 7.738], [1.882, 2.686, 7.733], [5.755, 7.997, 7.857], [7.663, 10.734, 9.427], [3.817, 10.975, 9.577], [3.855, 5.38, 9.7], [1.767, 1.316, 9.636], [5.863, 1.307, 9.629], [7.577, 5.025, 9.949], [5.794, 6.654, 10.061], [1.806, 8.262, 10.104], [1.896, 5.993, 10.787], [7.599, 2.645, 11.07], [0.103, 9.633, 11.566], [3.747, 9.563, 11.535], [3.865, 2.719, 11.902], [5.756, 0.732, 12.485], [1.924, 0.768, 12.516], [5.774, 8.085, 12.702], [5.746, 4.403, 12.858], [2.0, 4.372, 12.972], [1.933, 8.054, 12.971], [7.679, 2.552, 13.632], [3.896, 6.225, 13.843], [7.67, 6.239, 13.835], [3.871, 2.19, 14.141], [7.685, 0.514, 14.8], [3.841, -0.721, 14.016], [3.882, 8.115, 15.154], [7.674, 8.195, 15.087], [7.691, 4.355, 15.131], [3.879, 4.33, 15.178], [5.798, 6.234, 16.129], [1.909, 6.234, 16.102], [5.777, 9.801, 16.279], [1.924, 9.796, 16.246], [5.83, 2.603, 16.222], [1.875, 2.624, 16.226], [7.711, 0.754, 17.187], [3.844, 0.768, 17.074], [7.7, 4.724, 17.544], [3.854, 4.738, 17.543], [7.704, 7.711, 17.526], [3.847, 7.659, 17.578], [7.705, 9.803, 18.52], [3.846, 9.819, 18.498], [7.703, 2.624, 18.514], [3.848, 2.605, 18.501], [5.774, 0.772, 19.472], [1.923, 0.771, 19.473], [5.772, 4.302, 19.724], [1.924, 4.305, 19.718], [5.768, 8.115, 19.722], [1.927, 8.113, 19.721], [7.701, 6.195, 20.469], [3.847, 6.187, 20.505], [7.702, 10.13, 20.908], [3.849, 10.143, 20.908], [7.704, 2.305, 20.924], [3.845, 2.287, 20.963], [7.702, 4.385, 21.956], [3.848, 4.398, 22.004], [7.702, 8.028, 21.891], [3.848, 8.028, 21.933], [5.819, 6.176, 22.966], [1.877, 6.176, 22.964], [5.776, 9.808, 23.084], [1.919, 9.809, 23.082], [5.77, 2.737, 23.193], [1.925, 2.738, 23.194]]}}], "notes_on_the_results": {"notes": ["a negative interface energy may mean that the two crystals gain by reacting, or may come from where a free chemical potential was put in its range. The barrier is that of the arrangements found, and another search could give a different one", "the search could add or remove atoms at the chemical potentials given, as if from a reservoir, and the interface energy includes what that gained; had the two crystals been their only source, with pure elements left over, the same cells would give 0.52 J/m², or less if those elements reacted in turn"]}, "run_times": ["structure search with the learned potential PET-MAD (173 atoms): 494 s on 16 vCPUs (Intel Xeon).", "r²SCAN relaxation in our DFT code (173 atoms): 496 s on 16 vCPUs (AMD EPYC).", "r²SCAN single point in our DFT code (173 atoms): 1,672 s on 16 vCPUs (AMD EPYC)."]}